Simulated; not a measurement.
{"material": "amorphous SiO₂/largely crystalline HfO₂ with an oxide layer of 75% Mg and 25% W", "family": "dipole layers between amorphous silica and largely crystalline hafnia", "design": {"dopant": "Mg", "codopant": "W", "share": 25}, "added_cations_1e14_per_cm2": {"Mg": 5.44, "W": 1.81}, "method": "Learned potentials made this structure. NEP89 quenched the two films, and PET-MAD relaxed them, and then, with every mass set to 25 u, melted the middle of the stack at 5000 K, held it at 3200 K for 4.5 ps, cooled it to 1400 K in 9 ps and then to 100 K, and relaxed it. r²SCAN at 500 eV (PAW, Γ point, dipole correction) then relaxed it for up to 12 steps, towards 0.12 eV/Å. Atoms tagged 0 stayed where the potentials put them, and those tagged 2 moved as one body. The undoped stacks' and crystalline oxides' values were calculated beforehand in the DFT code, with the same PAW files. A threshold shift is the vacuum step of a blank, which is the same stack with a layer of HfO₂, less this stack's.", "check_against_measurements": "This method missed its check: for six elements, differences between mean shifts were 0.32 V off, where 0.25 was allowed and predicting no change gives 0.44. That supports a large change's direction, and not its size. The other quantities are unchecked. No measured shift was compared for W.", "limits": "There is no silicon channel, gate metal or fixed charge, and the layer was put at the interface by hand. The potentials have no explicit long-range electrostatics. PET-MAD's energies favour large dipoles more than r²SCAN's do, so it probably exaggerates differences between layers. The slab's free faces can set its gap. The melt's height is fixed by an assumed volume for each oxide, which the added thickness mostly repeats.", "note": "This is one small glass. Its step scatters from glass to glass by 0.6 to 1.2 V, depending on the layer, so only the mean of many is a prediction. A state's shares are as the DFT code divides it among the atoms, and another division would give other shares.", "zero_of_the_shifts": "The blank only adds HfO₂ to HfO₂, which should shift nothing, yet its vacuum step lies 0.26 ± 0.05 V from that of the stack with no layer, for an unknown cause. So the zero of these shifts is unsure by about that much, and those from the blank were mostly more negative than the measured ones. This layer's mean shift is negative from the blank and positive from the stack with no layer, so the calculation doesn't show which way it moves a threshold.", "threshold_shift_of_all_cells_V": {"mean": -0.252, "standard_error": 0.067, "cells": 127, "mean_from_the_stack_with_no_layer": 0.016}, "r2SCAN": {"vacuum_step_hafnia_less_silica_eV": -2.459, "slab_gap_eV": 2.556, "highest_filled_state_shares": {"O": 0.95, "Si": 0.04, "Hf": 0.0, "Mg": 0.01, "W": 0.0}, "lowest_empty_state_shares": {"O": 0.38, "Si": 0.01, "Hf": 0.07, "Mg": 0.0, "W": 0.54}, "threshold_shift_V": 0.778, "largest_force_left_eV_per_angstrom": 0.084, "dopants": {"Mg": {"effective_coordination_number": 3.8, "oxygen_bond_angstrom": 2.0, "share_of_its_oxygens_on_Si": 0.78, "share_of_its_oxygens_on_Hf": 0.39}, "W": {"effective_coordination_number": 5.08, "oxygen_bond_angstrom": 1.878, "share_of_its_oxygens_on_Si": 0.1, "share_of_its_oxygens_on_Hf": 0.8}}, "Si_O_Si_bridges": 40, "oxygens_on_one_Si": 16, "O_O_bonds": 0}, "structure_from_the_learned_potentials": {"cell_angstrom": [10.5, 10.5, 29.0], "elements": "O O Si O O Si O Si Si O O O Si O O O O O O O O O O Si O O O O O Si Si O Si Si O O O O Si O O O O Si Si O Si Si Si O O Si Si O Si O O O Si O O O Si O Si O O Si O O O Si O O Hf O O O Hf O Hf O O O O O O Hf O O Hf O O O O O Hf O Hf O Hf O Hf O Hf Hf O Hf Hf Hf O Hf O O Hf O O Hf O Hf O Hf O O O O O O O O Hf Hf O Hf O O O O Hf O Hf O O O Mg Mg O O O O O O Mg O Mg O O W O Mg W O O Mg", "tags": "10111001000001111011110001100110010111100010001010000010110100100001101012122121121112211211112112221122221222212121212211221221111211122221121211111111111111111111", "positions_angstrom": [[7.02, 6.837, 13.661], [4.267, 9.809, 8.864], [2.718, 2.975, 10.502], [5.385, 3.961, 13.646], [1.93, 3.42, 11.823], [1.011, 0.326, 6.816], [6.202, 9.382, 6.943], [7.772, 1.103, 13.251], [4.406, 6.244, 7.285], [1.91, 1.123, 5.715], [3.037, 5.492, 7.676], [6.726, 3.792, 5.256], [10.164, 8.204, 6.704], [1.129, 6.908, 10.149], [8.587, 10.216, 12.978], [4.098, 3.799, 10.692], [9.113, 3.738, 11.414], [7.624, 4.59, 7.674], [2.306, 9.294, 10.493], [8.086, 10.344, 16.042], [0.031, 0.991, 11.723], [2.891, 1.365, 10.094], [8.337, 10.475, 7.934], [10.288, 6.881, 9.245], [7.386, 8.302, 8.982], [1.847, 3.799, 9.363], [8.94, 9.618, 10.56], [5.408, 3.419, 7.537], [9.9, 5.67, 8.239], [9.809, 10.105, 11.863], [5.915, 7.348, 12.465], [10.489, 1.35, 7.522], [3.357, 1.663, 6.242], [1.519, 8.082, 11.247], [8.288, 2.269, 6.602], [6.199, 9.535, 17.942], [4.928, 8.465, 13.112], [2.969, 5.06, 13.968], [8.096, 8.259, 10.403], [9.252, 4.658, 5.752], [2.946, 2.609, 7.523], [0.332, 9.541, 6.091], [6.914, 8.089, 11.454], [2.288, 4.052, 7.851], [7.985, 3.82, 6.283], [8.599, 2.178, 9.238], [8.075, 2.858, 10.624], [4.647, 9.438, 7.323], [2.812, 10.377, 9.406], [0.233, 6.815, 6.069], [1.908, 10.267, 8.041], [6.268, 4.406, 8.527], [8.918, 1.454, 7.84], [4.84, 5.424, 5.919], [6.436, 7.012, 15.203], [10.433, 8.205, 8.318], [0.131, 0.222, 15.282], [6.753, 3.831, 10.031], [7.622, 9.087, 7.597], [9.092, 6.979, 10.349], [4.16, 0.255, 6.469], [5.475, 5.844, 8.494], [1.443, 4.89, 14.603], [4.175, 7.852, 7.075], [10.364, 5.351, 6.707], [8.543, 8.26, 6.544], [1.026, 4.237, 6.85], [4.503, 4.692, 14.721], [2.42, 7.216, 12.259], [4.233, 2.712, 5.325], [7.319, 1.869, 11.784], [5.255, 3.833, 5.941], [8.954, 9.508, 18.49], [6.686, 0.664, 23.684], [9.787, 2.269, 19.228], [6.689, 4.164, 23.694], [1.434, 0.662, 23.685], [7.992, 1.143, 19.617], [2.73, 9.405, 23.316], [0.388, 6.147, 14.536], [6.186, 6.035, 19.766], [9.456, 2.412, 21.925], [5.595, 0.636, 20.099], [0.313, 8.798, 12.095], [0.98, 10.014, 17.536], [9.127, 7.664, 23.737], [6.734, 5.911, 21.732], [6.274, 2.364, 19.2], [4.086, 2.458, 18.692], [6.73, 9.414, 21.727], [1.064, 5.851, 19.519], [0.222, 0.644, 20.111], [7.63, 6.175, 15.96], [5.586, 7.824, 20.13], [6.735, 2.421, 21.73], [2.621, 4.914, 18.804], [2.799, 3.49, 17.354], [1.482, 5.908, 21.732], [2.732, 2.408, 23.318], [6.686, 7.665, 23.686], [7.125, 9.819, 19.687], [7.626, 6.448, 18.661], [7.982, 9.411, 23.311], [4.202, 9.407, 21.925], [0.068, 0.662, 22.211], [7.983, 2.41, 23.315], [10.345, 5.869, 17.872], [7.983, 5.911, 23.318], [2.731, 5.906, 23.32], [0.068, 7.661, 22.212], [3.876, 7.658, 23.743], [2.201, 0.05, 15.608], [3.88, 4.156, 23.744], [9.23, 4.093, 15.895], [5.316, 7.658, 22.215], [6.32, 1.5, 17.261], [4.205, 5.909, 21.932], [10.188, 2.323, 15.456], [1.434, 7.658, 23.688], [0.071, 4.162, 22.215], [5.565, 4.144, 20.051], [1.209, 9.317, 19.452], [9.127, 0.659, 23.736], [9.454, 9.412, 21.919], [2.233, 8.394, 15.554], [3.875, 0.653, 23.738], [1.485, 2.418, 21.731], [0.225, 7.666, 20.194], [4.388, 0.083, 15.972], [2.844, 10.406, 19.612], [1.115, 7.075, 16.51], [5.322, 4.161, 22.219], [10.458, 4.144, 20.075], [2.672, 1.778, 19.934], [1.851, 2.066, 16.059], [4.207, 2.411, 21.931], [1.481, 9.409, 21.728], [9.13, 4.159, 23.738], [5.316, 0.659, 22.213], [6.225, 8.557, 15.607], [8.577, 5.114, 17.496], [1.438, 4.161, 23.693], [5.121, 6.082, 11.89], [9.455, 5.911, 21.928], [8.93, 5.61, 14.493], [3.149, 5.342, 11.879], [0.656, 3.574, 14.108], [9.67, 1.576, 17.343], [6.424, 0.71, 14.14], [1.819, 7.569, 18.326], [8.802, 2.076, 14.049], [2.894, 10.301, 13.815], [4.804, 10.373, 13.518], [8.006, 3.546, 18.656], [3.056, 8.246, 13.753], [4.271, 3.875, 16.093], [1.792, 5.026, 16.216], [9.665, 9.908, 16.844], [9.911, 8.202, 16.283], [0.152, 2.832, 12.206], [6.152, 10.419, 16.357], [5.016, 6.202, 15.214], [1.386, 2.465, 18.662], [5.657, 4.157, 11.754]]}, "structure_after_r2SCAN": {"cell_angstrom": [10.5, 10.5, 29.0], "elements": "O O Si O O Si O Si Si O O O Si O O O O O O O O O O Si O O O O O Si Si O Si Si O O O O Si O O O O Si Si O Si Si Si O O Si Si O Si O O O Si O O O Si O Si O O Si O O O Si O O Hf O O O Hf O Hf O O O O O O Hf O O Hf O O O O O Hf O Hf O Hf O Hf O Hf Hf O Hf Hf Hf O Hf O O Hf O O Hf O Hf O Hf O O O O O O O O Hf Hf O Hf O O O O Hf O Hf O O O Mg Mg O O O O O O Mg O Mg O O W O Mg W O O Mg", "tags": "10111001000001111011110001100110010111100010001010000010110100100001101012122121121112211211112112221122221222212121212211221221111211122221121211111111111111111111", "positions_angstrom": [[7.028, 6.736, 13.564], [4.267, 9.809, 8.864], [2.748, 2.955, 10.47], [5.512, 3.878, 13.604], [1.982, 3.417, 11.802], [1.011, 0.326, 6.816], [6.202, 9.382, 6.943], [7.801, 1.025, 13.219], [4.406, 6.244, 7.285], [1.91, 1.123, 5.715], [3.037, 5.492, 7.676], [6.726, 3.792, 5.256], [10.164, 8.204, 6.704], [1.137, 6.878, 10.128], [8.639, 10.154, 12.964], [4.135, 3.765, 10.639], [9.104, 3.705, 11.454], [7.624, 4.59, 7.674], [2.324, 9.262, 10.479], [8.156, 10.172, 15.956], [0.065, 0.952, 11.703], [2.892, 1.344, 10.094], [8.337, 10.475, 7.934], [10.288, 6.881, 9.245], [7.386, 8.302, 8.982], [1.851, 3.792, 9.364], [8.972, 9.6, 10.543], [5.408, 3.419, 7.537], [9.9, 5.67, 8.239], [9.851, 10.062, 11.842], [5.925, 7.314, 12.422], [10.489, 1.35, 7.522], [3.357, 1.663, 6.242], [1.541, 8.045, 11.219], [8.288, 2.269, 6.602], [6.256, 9.382, 17.849], [4.946, 8.406, 13.116], [3.074, 4.936, 13.934], [8.103, 8.256, 10.394], [9.252, 4.658, 5.752], [2.946, 2.609, 7.523], [0.332, 9.541, 6.091], [6.91, 8.105, 11.438], [2.288, 4.052, 7.851], [7.985, 3.82, 6.283], [8.599, 2.178, 9.238], [8.076, 2.832, 10.628], [4.647, 9.438, 7.323], [2.811, 10.36, 9.399], [0.233, 6.815, 6.069], [1.908, 10.267, 8.041], [6.268, 4.406, 8.527], [8.918, 1.454, 7.84], [4.84, 5.424, 5.919], [6.545, 6.848, 15.125], [10.433, 8.205, 8.318], [0.197, 0.064, 15.203], [6.772, 3.818, 10.028], [7.622, 9.087, 7.597], [9.092, 6.97, 10.349], [4.16, 0.255, 6.469], [5.475, 5.844, 8.494], [1.546, 4.727, 14.546], [4.175, 7.852, 7.075], [10.364, 5.351, 6.707], [8.543, 8.26, 6.544], [1.026, 4.237, 6.85], [4.601, 4.565, 14.687], [2.44, 7.155, 12.212], [4.233, 2.712, 5.325], [7.352, 1.795, 11.766], [5.255, 3.833, 5.941], [9.022, 9.313, 18.406], [6.694, 0.447, 23.584], [9.811, 2.07, 19.129], [6.697, 3.947, 23.594], [1.442, 0.445, 23.584], [8.028, 0.94, 19.521], [2.738, 9.188, 23.215], [0.489, 5.979, 14.464], [6.136, 5.822, 19.641], [9.464, 2.195, 21.825], [5.639, 0.43, 20.001], [0.344, 8.755, 12.077], [1.048, 9.842, 17.462], [9.135, 7.447, 23.636], [6.742, 5.694, 21.632], [6.32, 2.156, 19.1], [4.109, 2.243, 18.597], [6.739, 9.197, 21.627], [1.1, 5.656, 19.432], [0.25, 0.442, 20.019], [7.765, 5.986, 15.819], [5.568, 7.604, 20.044], [6.743, 2.204, 21.63], [2.678, 4.722, 18.762], [2.86, 3.311, 17.28], [1.49, 5.691, 21.632], [2.741, 2.191, 23.218], [6.694, 7.448, 23.585], [7.163, 9.614, 19.585], [7.564, 6.248, 18.531], [7.99, 9.194, 23.21], [4.21, 9.19, 21.825], [0.076, 0.445, 22.11], [7.991, 2.193, 23.214], [10.38, 5.709, 17.795], [7.991, 5.694, 23.217], [2.739, 5.689, 23.22], [0.076, 7.444, 22.111], [3.884, 7.441, 23.642], [2.255, -0.11, 15.548], [3.889, 3.94, 23.644], [9.354, 3.907, 15.882], [5.325, 7.442, 22.114], [6.36, 1.328, 17.153], [4.213, 5.692, 21.831], [10.264, 2.148, 15.379], [1.442, 7.441, 23.587], [0.079, 3.944, 22.115], [5.583, 3.913, 19.969], [1.247, 9.112, 19.354], [9.135, 0.442, 23.636], [9.462, 9.195, 21.819], [2.302, 8.239, 15.502], [3.883, 0.436, 23.638], [1.493, 2.201, 21.631], [0.239, 7.464, 20.102], [4.46, -0.115, 15.817], [2.872, 10.216, 19.549], [1.179, 6.913, 16.426], [5.33, 3.944, 22.118], [10.476, 3.953, 19.986], [2.686, 1.586, 19.839], [1.936, 1.907, 15.988], [4.215, 2.194, 21.831], [1.489, 9.192, 21.628], [9.138, 3.942, 23.638], [5.324, 0.442, 22.112], [6.336, 8.389, 15.555], [8.624, 4.942, 17.418], [1.446, 3.944, 23.593], [5.12, 6.058, 11.836], [9.463, 5.694, 21.828], [9.066, 5.309, 14.399], [3.173, 5.319, 11.797], [0.727, 3.425, 14.058], [9.73, 1.374, 17.258], [6.466, 0.587, 14.118], [1.879, 7.37, 18.261], [8.799, 1.995, 14.05], [2.874, 10.197, 13.739], [4.797, 10.309, 13.513], [8.055, 3.348, 18.559], [3.086, 8.154, 13.695], [4.349, 3.711, 16.035], [1.858, 4.851, 16.166], [9.726, 9.745, 16.76], [9.99, 8.045, 16.186], [0.204, 2.797, 12.119], [6.222, 10.251, 16.241], [5.124, 6.047, 15.237], [1.413, 2.295, 18.573], [5.68, 4.155, 11.715]]}, "run_times": ["melt and quench of 2 cells with the learned potential PET-MAD, 64 runs (164 atoms): 1,999 to 5,488 s each on 4 vCPUs (AMD EPYC, Intel Xeon).", "r²SCAN relaxation, 128 runs (164 atoms): 104 to 896 s each on 16 vCPUs (AMD EPYC, Intel Xeon).", "HSE06 single point, 4 runs (164 atoms): 408 to 715 s each on 16 vCPUs (AMD EPYC, Intel Xeon)."]}